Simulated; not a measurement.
{"material": "Au(001) on NaF(001) (rock salt structure)", "family": "metal films on oxides and halides", "design": {"metal": "Au(001)", "substrate": "NaF(001)"}, "interface": "Au(001) on NaF(001) (rock salt structure)", "metal_structure": "fcc", "model": "A clean film on a clean face, at 0 K. It is strained to a common cell with at least six of its atoms to a layer, and never to a smaller one or a multiple of that, even where the two lattices match, so it usually meets the face at many different sites. The work of adhesion is the work to part them, or twice the metal's surface energy if that is less. The contact angle follows from it by the Young–Dupré equation.", "method": "r²SCAN+rVV10 with PAW at 450 eV, in the DFT code. The learned potential PET-MAD searched for the face's reconstruction and the film's placing, and DFT relaxed the lowest that it found, with the ceramic's lower half held and the film's outer layers rigid. There is no dipole correction. Each material's crystal and surface energy, and an insulator's band edges, were calculated once beforehand, and aren't among this design's timed runs.", "check_against_measurements": {"summary": "The work of adhesion was compared with published wetting, mostly read at second hand (Harding 1970, Ogino 1973, Li 1992, Gladkikh 2015, and others). Nearly all is of liquid drops, whose works were divided by 0.78, the median ratio of the liquids' measured tensions to the calculated surface energies. On 46 pairs, changes were 0.73 J/m² off, against 0.84 for predicting none, but changes of substrate alone were no better than predicting none, and Fe, Co and Ni on silica came out about 1 J/m² too low. So the least change is supported only for a change of metal. A single contact angle, fitted to all pairs, does better, at 0.60. Pairs that reacted in the laboratory were left out, though some are allowed here, such as Ti on MgO. The angle was not scored, and the height and the barrier are unchecked. Three pairs that were found later, on Y₂O₃ and BaTiO₃, were missed by 0.4 to 0.6 J/m², and leave those figures nearly as they are. Only 16 of the listed crystals were compared, so the rest are unchecked, as are films of Sb, Bi and compounds.", "properties": {"work of adhesion": {"bar": "missed, with an error in a change of 0.73 J/m² where at most 0.45 was allowed, and 73% of signs right where 80% were needed", "least_change_taken_as_resolved": "0.8 J/m²"}}, "failed": {"a work of adhesion's change between two substrates": "an error in a change of 0.68 J/m², against a bar of 0.45 and 0.60 for predicting no change"}}, "work_of_adhesion_J_per_m2": 0.4, "work_to_part_J_per_m2": 0.4, "work_to_part_before_sides_relax_J_per_m2": 0.4, "work_to_part_by_PET_MAD_J_per_m2": 0.16, "contact_angle_degrees": 136, "metal_surface_energy_J_per_m2": 1.39, "ceramic_surface_energy_mean_of_both_faces_J_per_m2": 0.44, "first_layer_above_highest_ceramic_atom_angstrom": 2.99, "first_layer_to_nearest_ceramic_atom": {"Au–F": {"least_angstrom": 2.94, "mean_angstrom": 3.29}, "Au–Na": {"least_angstrom": 3.12, "mean_angstrom": 3.31}}, "in_the_top_angstrom_of_a_cell_of_the_bare_face": "1 F and 1 Na", "area_angstrom2": 104.5, "film_principal_strains": [-0.0223, -0.0223], "angle_as_laid_between_film_shortest_in_plane_bond_and_face_shortest_repeat_degrees": 37.9, "k_mesh": [3, 3, 1], "electron_barrier_with_HSE06_edges_eV": 4.83, "ceramic_HSE06_gap_on_its_mesh_eV": 8.73, "barrier_range_over_the_middle_atoms_eV": 0.13, "barrier_definition": "The bulk's HSE06 conduction edge, lined up on the electrostatic potential at the slab's middle atoms, less the slab's r²SCAN+rVV10 Fermi level. The range is the span of those atoms' line-ups. That span is between single sites of a thin, relaxed slab, and isn't the mean's error. In 173 test designs the innermost atoms alone moved the mean by at most about 0.25 eV.", "bulk_HSE06_and_r2SCAN_edges_seconds_on_16_CPUs": 4, "structure_relaxed_by_PET_MAD": {"cell_angstrom": [[3.232, 9.696, 0.0], [-9.696, 3.232, 0.0], [0.0, 0.0, 27.355]], "elements": ["F", "F", "F", "F", "F", "F", "F", "F", "F", "F", "Na", "Na", "Na", "Na", "Na", "Na", "Na", "Na", "Na", "Na", "F", "F", "F", "F", "F", "F", "F", "F", "F", "F", "Na", "Na", "Na", "Na", "Na", "Na", "Na", "Na", "Na", "Na", "F", "F", "F", "F", "F", "F", "F", "F", "F", "F", "Na", "Na", "Na", "Na", "Na", "Na", "Na", "Na", "Na", "Na", "F", "F", "F", "F", "F", "F", "F", "F", "F", "F", "Na", "Na", "Na", "Na", "Na", "Na", "Na", "Na", "Na", "Na", "Au", "Au", "Au", "Au", "Au", "Au", "Au", "Au", "Au", "Au", "Au", "Au", "Au", "Au", "Au", "Au", "Au", "Au", "Au", "Au", "Au", "Au", "Au", "Au", "Au", "Au", "Au", "Au", "Au", "Au", "Au", "Au", "Au", "Au", "Au", "Au", "Au", "Au", "Au", "Au", "Au", "Au", "Au", "Au", "Au", "Au", "Au", "Au", "Au", "Au", "Au", "Au"], "positions_angstrom": [[-4.846, 4.845, 5.5], [-4.846, 8.077, 5.5], [-4.846, 11.308, 5.5], [-1.614, 4.845, 5.5], [-1.614, 8.077, 5.5], [-1.614, 11.308, 5.5], [-8.078, 4.845, 5.5], [-8.078, 8.077, 5.5], [1.618, 8.077, 5.5], [-1.614, 1.613, 5.5], [-6.463, 3.228, 5.533], [-6.463, 6.46, 5.533], [-6.463, 9.692, 5.533], [-3.231, 3.228, 5.533], [-3.231, 6.46, 5.533], [-3.231, 9.692, 5.533], [-6.463, 12.924, 5.533], [0.001, 3.228, 5.533], [0.001, 6.46, 5.533], [0.001, 9.692, 5.533], [-6.464, 3.232, 7.819], [-6.464, 6.464, 7.819], [-6.464, 9.696, 7.819], [-3.232, 3.232, 7.819], [-3.232, 6.464, 7.819], [-3.232, 9.696, 7.819], [0.0, 0.0, 7.819], [-0.0, 3.232, 7.819], [-0.0, 6.464, 7.819], [-0.0, 9.696, 7.819], [-4.848, 4.848, 7.819], [-4.848, 8.08, 7.819], [-4.848, 11.312, 7.819], [-1.616, 4.848, 7.819], [-1.616, 8.08, 7.819], [-4.848, 1.616, 7.819], [-8.08, 4.848, 7.819], [1.616, 4.848, 7.819], [1.616, 8.08, 7.819], [-1.616, 1.616, 7.819], [-4.846, 4.852, 10.123], [-4.844, 8.084, 10.131], [-4.845, 11.311, 10.128], [-1.614, 4.854, 10.123], [-1.617, 8.084, 10.129], [-4.85, 1.617, 10.127], [-8.078, 4.848, 10.123], [1.621, 4.851, 10.123], [1.616, 8.082, 10.124], [-1.617, 1.619, 10.123], [-6.465, 3.238, 10.121], [-6.469, 6.462, 10.12], [-6.469, 9.698, 10.122], [-3.228, 3.234, 10.12], [-3.231, 6.46, 10.123], [-3.231, 9.698, 10.127], [-0.002, 0.006, 10.121], [-0.001, 3.231, 10.124], [0.001, 6.461, 10.12], [0.005, 9.7, 10.122], [-6.459, 3.241, 12.437], [-6.469, 6.464, 12.431], [-6.468, 9.705, 12.448], [-3.225, 3.237, 12.422], [-3.23, 6.46, 12.453], [-3.226, 9.701, 12.482], [-0.0, 0.012, 12.426], [0.003, 3.234, 12.42], [0.005, 6.46, 12.428], [0.009, 9.7, 12.442], [-4.846, 4.849, 12.416], [-4.849, 8.075, 12.414], [-4.856, 11.318, 12.415], [-1.607, 4.852, 12.428], [-1.606, 8.083, 12.412], [-4.848, 1.629, 12.415], [-8.084, 4.845, 12.433], [1.62, 4.845, 12.425], [1.614, 8.085, 12.42], [-1.619, 1.626, 12.436], [-6.065, 18.242, 15.48], [-8.806, 12.521, 15.466], [-11.033, 10.775, 15.518], [-8.303, 16.5, 15.489], [-10.532, 14.761, 15.505], [-12.779, 13.015, 15.428], [-15.02, 11.275, 15.523], [-10.041, 18.744, 15.448], [-12.284, 16.984, 15.472], [-14.52, 15.26, 15.507], [-7.053, 10.276, 15.456], [-14.015, 19.228, 15.47], [-6.565, 14.258, 15.482], [-7.312, 8.296, 17.639], [-6.816, 12.27, 17.624], [-9.039, 10.535, 17.631], [-6.31, 16.251, 17.621], [-8.548, 14.509, 17.644], [-10.793, 12.772, 17.63], [-13.025, 11.034, 17.633], [-8.056, 18.486, 17.641], [-10.293, 16.756, 17.626], [-12.528, 15.002, 17.63], [-14.762, 13.27, 17.633], [-12.028, 18.978, 17.628], [-14.268, 17.249, 17.641], [-6.06, 18.244, 19.805], [-8.794, 12.526, 19.805], [-11.032, 10.786, 19.805], [-8.297, 16.504, 19.805], [-10.534, 14.764, 19.805], [-12.772, 13.023, 19.805], [-15.01, 11.283, 19.805], [-10.037, 18.741, 19.805], [-12.275, 17.001, 19.805], [-14.512, 15.261, 19.805], [-7.054, 10.288, 19.805], [-14.015, 19.238, 19.805], [-6.557, 14.266, 19.805], [-7.302, 8.3, 21.855], [-6.805, 12.277, 21.855], [-9.043, 10.537, 21.855], [-6.308, 16.255, 21.855], [-8.546, 14.515, 21.855], [-10.783, 12.775, 21.855], [-13.021, 11.034, 21.855], [-8.048, 18.493, 21.855], [-10.286, 16.752, 21.855], [-12.523, 15.012, 21.855], [-14.761, 13.272, 21.855], [-12.026, 18.99, 21.855], [-14.264, 17.25, 21.855]]}, "structure_relaxed_by_DFT": {"cell_angstrom": [[3.232, 9.696, 0.0], [-9.696, 3.232, 0.0], [0.0, 0.0, 27.355]], "elements": ["F", "F", "F", "F", "F", "F", "F", "F", "F", "F", "Na", "Na", "Na", "Na", "Na", "Na", "Na", "Na", "Na", "Na", "F", "F", "F", "F", "F", "F", "F", "F", "F", "F", "Na", "Na", "Na", "Na", "Na", "Na", "Na", "Na", "Na", "Na", "F", "F", "F", "F", "F", "F", "F", "F", "F", "F", "Na", "Na", "Na", "Na", "Na", "Na", "Na", "Na", "Na", "Na", "F", "F", "F", "F", "F", "F", "F", "F", "F", "F", "Na", "Na", "Na", "Na", "Na", "Na", "Na", "Na", "Na", "Na", "Au", "Au", "Au", "Au", "Au", "Au", "Au", "Au", "Au", "Au", "Au", "Au", "Au", "Au", "Au", "Au", "Au", "Au", "Au", "Au", "Au", "Au", "Au", "Au", "Au", "Au", "Au", "Au", "Au", "Au", "Au", "Au", "Au", "Au", "Au", "Au", "Au", "Au", "Au", "Au", "Au", "Au", "Au", "Au", "Au", "Au", "Au", "Au", "Au", "Au", "Au", "Au"], "positions_angstrom": [[-4.846, 4.845, 5.5], [-4.846, 8.077, 5.5], [-4.846, 11.308, 5.5], [-1.614, 4.845, 5.5], [-1.614, 8.077, 5.5], [-1.614, 11.308, 5.5], [-8.078, 4.845, 5.5], [-8.078, 8.077, 5.5], [1.618, 8.077, 5.5], [-1.614, 1.613, 5.5], [-6.463, 3.228, 5.533], [-6.463, 6.46, 5.533], [-6.463, 9.692, 5.533], [-3.231, 3.228, 5.533], [-3.231, 6.46, 5.533], [-3.231, 9.692, 5.533], [-6.463, 12.924, 5.533], [0.001, 3.228, 5.533], [0.001, 6.46, 5.533], [0.001, 9.692, 5.533], [-6.464, 3.232, 7.819], [-6.464, 6.464, 7.819], [-6.464, 9.696, 7.819], [-3.232, 3.232, 7.819], [-3.232, 6.464, 7.819], [-3.232, 9.696, 7.819], [0.0, 0.0, 7.819], [0.0, 3.232, 7.819], [0.0, 6.464, 7.819], [0.0, 9.696, 7.819], [-4.848, 4.848, 7.819], [-4.848, 8.08, 7.819], [-4.848, 11.312, 7.819], [-1.616, 4.848, 7.819], [-1.616, 8.08, 7.819], [-4.848, 1.616, 7.819], [-8.08, 4.848, 7.819], [1.616, 4.848, 7.819], [1.616, 8.08, 7.819], [-1.616, 1.616, 7.819], [-4.847, 4.85, 10.128], [-4.844, 8.082, 10.133], [-4.846, 11.308, 10.131], [-1.617, 4.852, 10.128], [-1.619, 8.083, 10.132], [-4.851, 1.614, 10.13], [-8.078, 4.847, 10.127], [1.62, 4.85, 10.127], [1.616, 8.08, 10.127], [-1.618, 1.616, 10.127], [-6.464, 3.236, 10.123], [-6.467, 6.463, 10.123], [-6.467, 9.697, 10.123], [-3.228, 3.233, 10.124], [-3.231, 6.461, 10.123], [-3.231, 9.698, 10.123], [-0.001, 0.004, 10.124], [-0.0, 3.232, 10.125], [0.001, 6.462, 10.123], [0.004, 9.698, 10.124], [-6.462, 3.236, 12.436], [-6.468, 6.464, 12.433], [-6.467, 9.701, 12.444], [-3.228, 3.234, 12.426], [-3.233, 6.461, 12.448], [-3.23, 9.698, 12.468], [-0.0, 0.005, 12.426], [0.001, 3.232, 12.418], [0.002, 6.461, 12.431], [0.004, 9.696, 12.438], [-4.846, 4.848, 12.419], [-4.847, 8.076, 12.414], [-4.854, 11.312, 12.417], [-1.609, 4.852, 12.429], [-1.611, 8.084, 12.415], [-4.849, 1.624, 12.417], [-8.082, 4.844, 12.431], [1.62, 4.844, 12.427], [1.614, 8.082, 12.42], [-1.618, 1.622, 12.434], [-6.069, 18.24, 15.452], [-8.804, 12.524, 15.441], [-11.033, 10.776, 15.494], [-8.303, 16.494, 15.458], [-10.536, 14.761, 15.483], [-12.778, 13.016, 15.402], [-15.018, 11.275, 15.5], [-10.039, 18.739, 15.426], [-12.284, 16.99, 15.449], [-14.519, 15.259, 15.489], [-7.055, 10.278, 15.434], [-14.018, 19.234, 15.443], [-6.56, 14.259, 15.451], [-7.314, 8.295, 17.572], [-6.817, 12.27, 17.566], [-9.04, 10.533, 17.568], [-6.311, 16.25, 17.563], [-8.547, 14.508, 17.574], [-10.793, 12.77, 17.568], [-13.025, 11.032, 17.569], [-8.056, 18.483, 17.573], [-10.292, 16.754, 17.566], [-12.528, 15.001, 17.569], [-14.763, 13.268, 17.57], [-12.029, 18.978, 17.567], [-14.269, 17.249, 17.573], [-6.063, 18.24, 19.709], [-8.798, 12.522, 19.709], [-11.036, 10.782, 19.709], [-8.301, 16.5, 19.709], [-10.538, 14.76, 19.709], [-12.776, 13.02, 19.709], [-15.013, 11.279, 19.709], [-10.041, 18.738, 19.709], [-12.279, 16.997, 19.709], [-14.516, 15.257, 19.709], [-7.058, 10.285, 19.709], [-14.019, 19.235, 19.709], [-6.561, 14.263, 19.709], [-7.306, 8.296, 21.759], [-6.809, 12.274, 21.759], [-9.047, 10.534, 21.759], [-6.312, 16.252, 21.759], [-8.55, 14.511, 21.759], [-10.787, 12.771, 21.759], [-13.024, 11.031, 21.759], [-8.052, 18.489, 21.759], [-10.29, 16.749, 21.759], [-12.527, 15.009, 21.759], [-14.765, 13.268, 21.759], [-12.03, 18.986, 21.759], [-14.268, 17.246, 21.759]]}, "run_times": ["search of a film's placings with PET-MAD (132 atoms): 66 s on 16 vCPUs (AMD EPYC).", "r²SCAN+rVV10 relaxation of a slab, 5 runs (52 to 132 atoms): 40 to 313 s each on 16 vCPUs (AMD EPYC, Intel Xeon).", "r²SCAN+rVV10 levels of a slab (132 atoms): 107 s on 16 vCPUs (AMD EPYC)."]}